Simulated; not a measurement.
{"step": "AlHCl2* → AlCl2* + H*", "face": "η₂-CuAl(001)", "about": "Part of a network of reactions for the thermal atomic layer deposition of CuAl on itself. The slab was cut from the crystal at rev-vdW-DF2's lattice (a = 12.064, b = 4.085, c = 6.914 Å), and is 11.3 Å thick, with its lowest 70% of atoms held and Al and Cu outermost. That cell is monoclinic, with β = 124.9°. In rev-vdW-DF2 it had the lowest surface energy of 43 endings of 6 low-index faces that aren't polar, each in its smallest cell, at chemical potentials midway between those of the film's equilibria with its two neighbouring solids. In rev-vdW-DF2's tests of this slab with Cl, CO and an adatom, a finer k-mesh than the energies' moved an energy of adsorption by up to 0.02 eV (1.6%), a wider cell (where the site was the same) by 0.01 eV (1.1%), and more held layers by 0.05 eV (3.6%), where the percentages are of those energies' mean size. The film is taken to be this form of the crystal, though it may grow in another, or be amorphous.", "method": "Plane-wave PAW DFT in our DFT code. rev-vdW-DF2 made the structures and vibrations, from starts that learned potentials proposed, and r²SCAN+rVV10, optB88-vdW and RPBE are single points on those structures. optB88-vdW is close kin to rev-vdW-DF2, so their agreement shows little, and RPBE has no dispersion, so it binds large fragments too weakly. A star marks what is adsorbed. Each fragment is alone in its cell on a clean face, where a film that grows is crowded and rough. Energies are electronic, with no zero-point energy unless they say so. The slab is Al60Cu55, with its lowest 80 atoms held, in a cell of 1.23 nm² by 27.5 Å, with a dipole correction. Its k-mesh is 2×2 shifted for structures and 3×3 shifted for energies, which are extrapolated from a Gaussian smearing of 0.2 eV. Each energy had a search for lower electronic states. rev-vdW-DF2's also tested for a magnet, and the other methods have spin only where it found one. Wavenumbers are with the slab held still, so by the reduced mass the stretch of a bond to one of its atoms is too low, by up to about half where that atom is much the lighter. Reactants and products are each at their lowest found, and apart, from runs that aren't among those timed here. Free molecules and solids were relaxed in rev-vdW-DF2 too, in cells and meshes of their own, and each method has one cutoff for them and the slab. Atoms count as bonded within 1.22 times the sum of their covalent radii plus 0.1 Å, and hollows of different stacking aren't told apart.", "search": "The learned potential PET-MAD began 18 scans and 40 guesses with the bonds half made, and refined the lowest, which it also tried at 24 other places. Another learned potential climbed from 32 copies of the lowest tops. DFT tried 4 of the lowest paths, and a lower one may exist. Moves between sites and conformers are taken to be faster than the step. One calculator jumped between all these structures, which is the likely cause of any warning on its trajectory's energy.", "known_errors": ["Against 15 barriers of small molecules on Ru, Rh, Ir and NiAl, derived from measurements (three are those of functionals that match molecular beams, one of them RPBE), the mean absolute error was 0.41 eV (46% of the mean size) in rev-vdW-DF2, 0.50 (55%) in r²SCAN+rVV10, 0.35 (39%) in optB88-vdW and 0.16 (18%) in RPBE. On average rev-vdW-DF2 put the 7 from the gas 0.56 eV (77%) too low, the 5 splittings on the surface 0.29 eV (31%) too low and the 3 recombinations 0.28 eV (22%) too high. In rev-vdW-DF2, 29 differences between them of over 0.2 eV (0.87 on average) were 58% off, and 86% had the right sign. So rev-vdW-DF2 missed our pass mark (0.2 eV and 25%, with differences under 50% off and 85% right in sign). RPBE met it. Trends between faces are barely tested. No measured case had a halogen, a precursor or a large ligand, or was on Mo or a silicide.", "In all 26 whole reactions that were checked against tabulated enthalpies (of metal halides, carbonyls and RuO₄), all four methods put the way from the gaseous precursor to the film too far uphill, by a mean 1.6 to 1.9 eV a molecule (47% to 57% of the mean size). Their spread doesn't show this error, and how it's shared among the steps is unknown.", "A random 162 steps were searched again on PET-MAD alone, about three times as hard and from another seed. In rev-vdW-DF2 its top was over 0.1 eV lower (about 14% of a typical barrier) in 24, and that much higher in 11. Only 10 of the lower ones were converged saddles that lead to the products, and those were at most 0.5 eV lower.", "As a test of the program alone, VASP made r²SCAN+rVV10 single points on the same structures for 1099 steps of smaller fragments without spin. Its barriers differed from our DFT code's by a mean 0.004 eV (0.6% of their mean size), and by at most 0.03."], "outcome": "The top is a saddle that was converged on DFT's forces, with a negative curvature along its mode. DFT relaxations from its two sides gave the structures before and after it. Those could stop at 0.05 eV/Å, so either may be a shelf and no true minimum.", "top_above_the_reactants_eV": {"rev-vdW-DF2": 0.73, "r²SCAN+rVV10": 0.7, "optB88-vdW": 0.83, "RPBE": 0.8, "range": "0.13 eV, 17% of their mean size (0.13 eV without RPBE)"}, "top_above_the_free_molecule_eV": {"rev-vdW-DF2": -1.36, "r²SCAN+rVV10": -1.53, "optB88-vdW": -1.33, "RPBE": -0.5, "range": "1.03 eV, 87% of their mean size (0.20 eV without RPBE)", "signs": "agree"}, "reaction_energy_eV": {"rev-vdW-DF2": 0.26, "r²SCAN+rVV10": 0.31, "optB88-vdW": 0.26, "RPBE": 0.28, "range": "0.05 eV, 18% of their mean size (0.05 eV without RPBE)", "signs": "agree"}, "rates": {"about": "By transition-state theory, at kT/h over the highest in free energy of the top and the two sides, with no tunnelling, diffusion or count of equivalent paths. Where two fragments meet, a constant is per site, and is to be multiplied by both coverages. The adsorbate's atoms vibrate harmonically on a rigid slab, with imaginary modes and those under 50 cm⁻¹ raised to that, which understates the entropy of what is loosely bound.", "°C": [200, 300, 400], "forward": {"rev-vdW-DF2_zero_point_change_to_the_top_eV": -0.05, "rev-vdW-DF2_prefactor_over_the_top_at_300_°C_per_s": "6.2e+12", "log10_rate_constant_per_s": {"rev-vdW-DF2": [5.4, 6.8, 7.7], "r²SCAN+rVV10": [5.7, 7.0, 7.9], "optB88-vdW": [4.4, 5.9, 7.0], "RPBE": [4.7, 6.1, 7.2], "range": [1.3, 1.1, 0.9], "range_without_RPBE": [1.3, 1.1, 0.9]}}, "backward": {"rev-vdW-DF2_zero_point_change_to_the_top_eV": -0.04, "rev-vdW-DF2_prefactor_over_the_top_at_300_°C_per_s": "6.3e+12", "log10_rate_constant_per_s": {"rev-vdW-DF2": [8.1, 8.9, 9.5], "r²SCAN+rVV10": [8.9, 9.6, 10.1], "optB88-vdW": [7.1, 8.1, 8.8], "RPBE": [7.5, 8.5, 9.2], "range": [1.8, 1.5, 1.3], "range_without_RPBE": [1.8, 1.5, 1.3]}}, "from_the_gas": {"about": "Of an ideal gas that is trapped at every collision, and then either leaves or takes this step, on 15 sites a nm².", "collisions_per_site_and_s_at_10_Pa": [8100.0, 7400.0, 6800.0], "log10_chance_per_collision": {"rev-vdW-DF2": [0.0, 0.0, 0.0], "r²SCAN+rVV10": [0.0, 0.0, 0.0], "optB88-vdW": [0.0, 0.0, 0.0], "RPBE": [-0.1, -0.3, -0.6], "range": [0.1, 0.3, 0.6], "range_without_RPBE": [0.0, 0.0, 0.0]}}}, "in_rev-vdW-DF2": {"apart": {"AlHCl2*": "Al to 2 Al and 1 Cu; Cl to 1 Al (×2)", "AlCl2*": "Al to 3 Al and 2 Cu; Cl to 1 Al (×2)", "H*": "H to 1 Al"}, "along_the_path": {"before": {"eV_against_the_top_on_the_structures_mesh": -0.23, "parting_Al1–H4_Å": 1.77, "bonded": "Al to 3 Al and 2 Cu; Cl to 1 Al (×2); H to 1 Cu"}, "top": {"eV_against_the_top_on_the_structures_mesh": 0.0, "parting_Al1–H4_Å": 2.85, "bonded": "Al to 3 Al and 2 Cu; Cl to 1 Al (×2); H to 1 Cu"}, "after": {"eV_against_the_top_on_the_structures_mesh": -0.12, "parting_Al1–H4_Å": 3.54, "bonded": "Al to 3 Al and 2 Cu; Cl to 1 Al (×2); H to 1 Al and 1 Cu"}}, "at_the_top": {"bonds_to_the_slab_Å": {"Al1–Al(s)": [2.52, 2.8, 2.8], "Al1–Cu(s)": [2.6, 2.78], "Cl2–Al(s)": [2.49], "Cl3–Al(s)": [2.49], "H4–Cu(s)": [1.54]}, "own_bonds_Å": {"Al1–Cl2": 2.26, "Al1–Cl3": 2.26}, "bader_charge_e": -0.93, "bader_charges_e": {"Al1": 1.07, "Cl2": -0.87, "Cl3": -0.87, "H4": -0.26}, "work_function_eV": {"clean": 4.09, "with_it": 4.35}, "d_band_centre_of_the_bonded_atoms_when_clean_eV": -3.68, "largest_move_of_a_slab_atom_Å": 0.24, "wavenumbers_cm-1": "265i 83 96 111 122 140 163 194 350 364 414 1684", "structure_Å": "Al1 0.00 0.00 1.42; Cl2 -1.48 1.39 2.40; Cl3 1.94 -0.57 2.42; H4 1.20 2.59 1.51; Cu(s) 0.14 0.22 -1.16; Al(s) -1.33 2.01 -0.01; Al(s) 2.41 -0.17 0.01; Cu(s) 1.23 2.08 0.05; Al(s) -1.12 -1.91 0.20"}}, "notes": ["No barrier was sought between the gas and its adsorbed state."], "run_times": ["a search for a fragment's poses with the learned potential PET-MAD (119 atoms): 497 s on 16 vCPUs (AMD EPYC).", "a search for a step's saddles with the learned potential PET-MAD (119 atoms): 1,325 s on 16 vCPUs (Intel Xeon).", "rev-vdW-DF2 search for a saddle and its ends in our DFT code, with the learned potential PET-MAD choosing the steps, 2 runs (119 atoms): 839 to 900 s each on 16 vCPUs (AMD EPYC, Intel Xeon).", "rev-vdW-DF2 relaxation of a slab in our DFT code (115 atoms): 109 s on 16 vCPUs (Intel Xeon).", "rev-vdW-DF2 single point on a slab in our DFT code, with a search for lower electronic states, 3 runs (115 to 119 atoms): 61 to 696 s each on 16 vCPUs (Intel Xeon).", "r²SCAN+rVV10 single point on a slab in our DFT code, with a search for lower electronic states, 2 runs (115 to 119 atoms): 171 to 642 s each on 16 vCPUs (AMD EPYC, Intel Xeon).", "optB88-vdW single point on a slab in our DFT code, with a search for lower electronic states, 2 runs (115 to 119 atoms): 87 to 266 s each on 16 vCPUs (AMD EPYC, Intel Xeon).", "RPBE single point on a slab in our DFT code, with a search for lower electronic states, 2 runs (115 to 119 atoms): 43 to 49 s each on 16 vCPUs (AMD EPYC).", "searches for saddles and their ends with a learned potential, and not DFT (119 atoms): 25 s on one shared H100.", "rev-vdW-DF2 force constants of an adsorbate by finite differences in our DFT code (119 atoms): 1,409 s on 16 vCPUs (Intel Xeon)."]}